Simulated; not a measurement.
{"formula": "Mg2Pt", "space_group": "I4/mcm", "property": "phonon-limited electrical resistivity", "method": {"name": "Harmonic phonons and their coupling to the electrons by linear response in PBEsol, with spin–orbit coupling, and then the Boltzmann equation, whose result our own script scales to the converged plasma energy", "program": "dft", "known_error": "In our tests on 16 heavy metals it gave 0.6 to 1.3 times the measured resistivities, and typically 0.85 times."}, "notes": ["The mesh of phonons stands for a supercell 11 Å wide. The electrons' smearing of 0.4 eV, with which the phonons were calculated, can hide a weak charge-density wave. For the sums over the Fermi surface, the phonons and their coupling were interpolated onto a much denser mesh.", "The resistivity that is given without an axis is the inverse of the conductivity's mean over directions, the mean free path is a mean too, and the plasma energy a root mean square.", "In our tests on 19 superconductors, which were without spin–orbit coupling, λ in PBEsol missed the value inferred from experiment by a factor of 1.4 on average.", "It's in PBEsol since the DFT code's linear response in r²SCAN doesn't take spin–orbit coupling."], "caution": "Some of these results are doubtful; see the notes after them.", "values": {"resistivity_300K_microohm_cm": 9.4, "resistivity_by_axis_300K_microohm_cm": {"a": 8.3, "c": 13}, "resistivity_rise_300K_percent_per_K": 0.37, "resistivity_77K_microohm_cm": 1.4, "resistivity_of_8nm_wire_along_best_of_three_axes_300K_microohm_cm": 35, "current_weighted_mean_free_path_300K_nm": 22, "drude_lifetime_300K_fs": 25, "electronic_thermal_conductivity_by_wiedemann_franz_300K_W_per_m_K": 78, "plasma_energy_eV": 4.6, "plasma_energy_by_axis_eV": {"a": 4.9, "c": 3.9}, "root_mean_square_fermi_speed_1e6_m_per_s": 0.7, "states_of_both_spins_at_fermi_level_per_eV_per_atom": 0.31, "electron_phonon_coupling_lambda": 0.18, "transport_electron_phonon_coupling": 0.18, "phonon_energy_below_which_half_of_the_transport_coupling_lies_meV": 16, "phonon_energy_below_which_half_of_the_resistivity_at_77K_lies_meV": 12}, "structure": {"cell": {"a": 6.314, "c": 5.643}, "sites": [["Mg", "8h", 0.1829, 0.6829, 0], ["Pt", "4a", 0, 0, 0.25]], "relaxed_in": "r²SCAN", "starting_structure": "a calculated one from the Materials Project"}, "ground_state": {"method": "r²SCAN", "program": "dft", "energy_above_hull_meV_per_atom": 0, "magnetic_order": "none"}, "notes_on_the_results": {"notes": ["The values aren't for the structure given, but for the one to which it relaxes again in PBEsol without spin–orbit coupling, where its volume is 0.7% smaller.", "In μΩ cm, the resistivity is 1207 times the transport coupling, λ_tr, over the square of the plasma energy in eV, times 0.95 for how fully 300 K excites the phonons, and times 0.98 for the rest: the current favours the states that scatter least, and the bands change within kT of the Fermi level. The rise with temperature and the value at 77 K are by Ziman's formula, which at 77 K lay 10 to 80% above the full Boltzmann equation in our tests.", "The wire is a square one along a, the best of three directions at right angles, whose walls scatter every electron diffusely. Wires in other directions may differ: in our two tests on cubic metals, they gave up to 7% more in NiAl, and about twice as much in ReO₃.", "The mean free path isn't scaled to the converged plasma energy, and its convergence with the mesh for the Fermi surface wasn't checked. With an eighth of the points on the mesh for the Fermi surface, the resistivity comes out 8% higher, and changes by up to 8% along single directions, and the wire's differs by 4%. The density of states on the mesh for the Fermi surface is 6% below the converged one, so λ is probably about as much too low. The figure that is given for the states at the Fermi level is the converged one, and not the mesh's. The phonons' own mesh wasn't refined. At q = (0.5, 0, 0.5) in the reciprocal axes of the cell that is given, where a distortion would double the primitive cell, the phonons are merely interpolated, so an instability there could be missed."]}, "run_times": {"this_property": ["PBEsol single point, 2 runs (6 atoms): 3 s (72 k-points) and 11 s (768 k-points) on 4 vCPUs.", "PBEsol relaxation (6 atoms, 7×7×7 k-mesh, 6 steps): 7 s on 4 vCPUs (AMD EPYC 9R45).", "PBEsol+SOC DFPT electron–phonon coupling with its ground state, Boltzmann resistivity and Eliashberg equations (6 atoms, 432 k-points, 16-point q-mesh, 8,192-point fine k- and q-mesh): 1.7 h on 60 vCPUs (Intel Xeon).", "Together these used 103 vCPU-hours."]}}